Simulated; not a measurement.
{"formula": "AgSb3S6", "space_group": "P2_1/m", "property": "Bader charges", "method": {"name": "r²SCAN, with Bader's analysis of the density", "program": "our DFT code", "known_error": "In our tests on over 100 crystals, our DFT code's and VASP's mean charges of an element differed by 0.01 e in the median, and by about 0.3 e at most, in perchlorates, where our DFT code's match a calculation with all the electrons."}, "notes": ["Sites are numbered by element in the order of the structure's list, and are given only where an element's atoms differ by 0.05 e or more.", "A Bader charge is not an oxidation state: in a salt it's usually smaller, and in an alloy it also counts how the atoms share the space.", "Our own script averages the atoms' charges, and gives any maximum of the density on a bond between two like atoms of a non-metal or metalloid to those atoms.", "Electrons between the atoms, as in an electride, count as an atom's unless the density has a maximum there.", "The values leave out spin–orbit coupling."], "structure": {"cell": {"a": 9.78, "b": 3.754, "c": 13.164, "beta": 99.4}, "sites": [["Ag", "2e", 0.0238, 0.25, 0.1357], ["Sb", "2e", 0.132, 0.25, 0.6], ["Sb", "2e", 0.421, 0.25, 0.3197], ["Sb", "2e", 0.6683, 0.25, 0.9443], ["S", "2e", 0.1509, 0.25, 0.9833], ["S", "2e", 0.406, 0.25, 0.6026], ["S", "2e", 0.5118, 0.25, 0.1561], ["S", "2e", 0.7713, 0.25, 0.7855], ["S", "2e", 0.8694, 0.25, 0.2683], ["S", "2e", 0.868, 0.25, 0.547]], "relaxed_in": "r²SCAN", "starting_structure": "a calculated one from the Alexandria database"}, "values": {"mean_charges_e": {"Ag": 0.54, "Sb": 1.36, "S": -0.77}, "charges_of_unlike_sites_e": {"Sb1": 1.51, "Sb2": 1.29, "Sb3": 1.28, "S1": -0.76, "S2": -0.79, "S3": -0.8, "S4": -0.81, "S5": -0.71, "S6": -0.75}, "mean_basin_volumes_Å3": {"Ag": 18.3, "Sb": 20.4, "S": 26.5}}, "ground_state": {"method": "r²SCAN", "program": "our DFT code", "energy_above_hull_meV_per_atom": 92, "magnetic_order": "none"}, "run_times": {"this_property": ["Our DFT code, r²SCAN single point with Bader charges (20 atoms, 180 k-points): 29 s on 16 vCPUs (AMD EPYC)."]}}